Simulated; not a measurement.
{"formula": "LaRhPd4", "space_group": "Cmmm", "property": "optical response and colour of a metal", "method": {"name": "r²SCAN", "program": "dft", "known_error": "In our tests on 21 metals, its reflectance near 633 nm missed the measured one by 4 percentage points in the median, but by 19 to 28 in copper, TiN and AuAl₂, and in an earlier test by 38 in VN."}, "notes": ["The spectrum is that of independent particles, without local fields or spin–orbit coupling. The free electrons' damping isn't calculated, but taken as 0.1 eV. The transitions between bands are smeared by 0.1 eV, and their lifetimes, which would smooth peaks and dips, are left out.", "A reflectance is a flat surface's at normal incidence, and the colour is that of its mirror reflection in daylight. They and ε are means over polarisations. The film is free-standing and has that mean ε, and the sunlight is AM1.5G. The sphere is far smaller than the wavelength, and a value for a range is a mean over photon energy.", "r²SCAN misplaces the f levels of La, so the transitions from or to them are unreliable.", "The lowest plasmon is taken as the first energy at which ε₁ rises through zero with an ε₂ under 2, or under 5 if that zero is sharp. The strongest peak of energy loss can lie far higher."], "structure": {"cell": {"a": 5.385, "b": 9.176, "c": 4.413}, "sites": [["La", "2a", 0, 0, 0], ["Rh", "2c", 0.5, 0, 0.5], ["Pd", "4f", 0.25, 0.25, 0.5], ["Pd", "4i", 0, 0.3386, 0]], "relaxed_in": "r²SCAN", "starting_structure": "a guess, made by putting other elements into another crystal's structure, and relaxing or resizing it with learned potentials"}, "values": {"unscreened_plasma_energy_of_free_electrons_eV": 4.64, "least_unscreened_plasma_energy_over_polarisations_eV": 3.69, "polarisation_of_plasmon_and_onset": "along c", "lowest_plasmon_eV": 7.96, "interband_onset_eV": null, "reflectance_percent": {"450 nm": 57, "550 nm": 58, "633 nm": 60, "650 nm": 60}, "permittivity_at_633_nm": {"ε1": -5.3, "ε2": 22}, "interband_ε2": {"0.5 eV": 62, "0.75 eV": 36, "1 eV": 32, "1.25 eV": 35, "1.5 eV": 28, "2 eV": 21, "3 eV": 14, "5 eV": 7.7}, "plasmonic_quality_−ε1/ε2_at_633_nm": 0.24, "colour_CIELAB": {"L*": 81, "a*": 1, "b*": 1, "C*": 1}, "sunlight_absorbed_by_an_opaque_piece_percent": 37, "daylight_through_a_10_nm_film_percent": 22, "width_of_hyperbolic_range_eV": 0.0, "absorption_of_a_small_sphere_in_water_um2_per_um3": {"400 to 700 nm": 15, "700 to 1350 nm": 4.6}, "mean_interband_ε2_from_800_to_2500_nm": 36}, "ground_state": {"method": "r²SCAN", "program": "dft", "energy_above_hull_meV_per_atom": 51, "magnetic_order": "none"}, "notes_on_the_results": {"notes": ["The free electrons' plasma energy is 4.64 eV (3.7 along a, 4.8 along b and 5.3 along c). The plasmon is given for light polarised along c, where the crystal conducts best. With the transitions between bands, the lowest plasmon lies at 7.96 eV, where that polarisation's ε₁ rises through zero and ε₂, with the free electrons' part, is 1.8. By axis, the lowest plasmons are: none under 8 eV (a zero at 0.89 eV is too damped) along a, none under 8 eV along b and 7.96 eV along c.", "For light polarised along c, the ε₂ of the transitions between bands is already over 1 at 0.3 eV, the lowest energy that is looked at, so no onset is given. A clear window, in which it stays under 1 just above the plasmon, is looked for only where the plasmon lies under 5 eV.", "At 633 nm, by axis, ε is 0.31 + 22i along a, −4.3 + 19i along b and −12 + 26i along c. Depending on the polarisation, it reflects 55% along a, 57% along b and 67% along c, a contrast of 12 points.", "The absorption of a small sphere of it in water has no strong, clear peak between 0.5 and 5 eV, but rises to 69 μm² per μm³ by 5 eV. The sphere's plasmon needs ε₁ near −3.5 and a small ε₂.", "From 1.49 eV to 2.22 eV, ε₁ is negative for one polarisation and positive for another, and that is the widest of several such stretches. But to count as hyperbolic it has to be larger in size than ε₂ in both, and no such range is 0.05 eV wide. Within that stretch it comes nearest at 2.08 eV, where ε is 0.79 + 21i along a, −3.7 + 18i along b and −12 + 22i along c."]}, "run_times": {"this_property": ["r²SCAN single point with independent-particle optics (6 atoms, 576 k-points, 144-point k-mesh for the optics, 121 bands, k·p interpolation between the k-points): 1.7 min on 4 vCPUs (AMD EPYC)."]}}